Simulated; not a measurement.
{"formula": "Ti5TaRu4", "space_group": "P4/mmm", "property": "plasma frequency and Fermi velocity", "method": {"name": "r²SCAN", "program": "The DFT code and BoltzTraP2 26.3.1", "known_error": "In our tests on 28 metals, its plasma frequencies missed the measured ones by 13% in the median and were mostly too high, most of all in the magnets Fe and FeSn, at 1.7 and 2.6 times the measured."}, "notes": ["BoltzTraP2 interpolated the bands from 891 irreducible k-points. The sums over the Fermi surface are at 300 K, without spin–orbit coupling. The plasma frequency is Drude's, unscreened. All electrons are taken to have one mean free path λ, which isn't calculated. Correlations that make electrons heavier are left out."], "structure": {"cell": {"a": 3.07, "c": 15.913}, "sites": [["Ti", "1a", 0, 0, 0], ["Ti", "2g", 0, 0, 0.1928], ["Ti", "2g", 0, 0, 0.3843], ["Ta", "1d", 0.5, 0.5, 0.5], ["Ru", "2h", 0.5, 0.5, 0.0963], ["Ru", "2h", 0.5, 0.5, 0.289]], "relaxed_in": "r²SCAN", "starting_structure": "a calculated one from the Alexandria database"}, "values": {"plasma_frequency_eV": 4.05, "rms_fermi_velocity_1e5_m_per_s": 4.29, "resistivity_times_mean_free_path_1e-16_ohm_m2": 14.2, "lowest_plasma_frequency_eV": 2.85, "highest_plasma_frequency_eV": 4.53, "resistivity_times_mean_free_path_along_best_axis_1e-16_ohm_m2": 11.4, "resistivity_times_mean_free_path_along_worst_axis_1e-16_ohm_m2": 28.4}, "ground_state": {"method": "r²SCAN", "program": "dft", "energy_above_hull_meV_per_atom": 16, "magnetic_order": "none"}, "notes_on_the_results": {"notes": ["The plasma frequency is 4.53 eV in the ab plane and 2.85 along c, with a root mean square of 4.05. On their own k-mesh, these sums have 0.51 states per eV and atom at the Fermi level.", "The resistivity times λ is 11.4 × 10⁻¹⁶ Ω m² in the ab plane and 28.4 along c, with a harmonic mean of 14.2."]}, "run_times": {"this_property": ["r²SCAN single point with band energies (10 atoms, 324 k-points, bands at 63 k-points): 15 s on 4 vCPUs (AMD EPYC).", "r²SCAN single point with band energies, 6 runs (10 atoms, 324 k-points): from 10 s (bands at 144 k-points) to 21 s (bands at 891 k-points) on 16 vCPUs (AMD EPYC), summing to 96 s.", "BoltzTraP2, band interpolation and Boltzmann transport, 4 runs (10 atoms, 7 bands): from 3 s (144 irreducible k-points) to 8 s (891 irreducible k-points) on 4 vCPUs (AMD EPYC), summing to 20 s.", "Together these used 28 vCPU-minutes."]}}